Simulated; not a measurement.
{"material": "amorphous Hf₅₀Mg₂₆Al₂₄ oxynitride with 50% N", "nominal_atomic_percent": {"Al": 10.45, "Hf": 21.78, "Mg": 11.32, "N": 28.22, "O": 28.22}, "how_its_cells_were_made": "The learned potential PET-MAD-S 1.6 cooled 6 melts of about 101 atoms (starting temperature 4100 to 4400 K) at 91 to 98 K/ps, with its pressure corrected to DFT's, to 45% of their starting temperature, and then to 300 K in a few ps. VASP, in r²SCAN+rVV10 without spin, then relaxed each glass's atoms and volume at 0 K. Springs kept the hot anions from pairing. So fast a quench leaves more disorder than a real glass has, and the composition may really crystallise or unmix.", "cells": 6, "density": {"method": "The volume that VASP's r²SCAN+rVV10 gave after the learned potential's quench.", "known_error": "It was 4% from the measured density (root mean square) in 45 oxide glasses and dense films.", "g_per_cm3": 7.08}, "thermal_conductivity": {"method": "Calculated by the harmonic theory of Allen and Feldman, in r²SCAN+rVV10 without spin, by our plane-wave PAW DFT code. That relaxed each cell's atoms again at its volume, to 0.003 eV/Å, and found its force constants by perturbation theory, at 500 eV and Γ. They were interpolated to 4×4×4 wavevectors, with the long-ranged forces of the Born charges. A mode's diffusivity sums its couplings to the others by the heat flux, and we gave that sum's delta function a Gaussian's standard deviation of 1.2 to 1.3 meV, which is four spacings of the lower half of the modes. The modes have Bose–Einstein statistics, and the structure is frozen at every temperature. Anharmonicity, the long free paths of sound waves, any electrons' heat and a film's interfaces are left out.", "known_error": "It usually reads low, and it failed its check on films. For about 55 bulk oxide glasses at room temperature, it gave a median 0.8 of the measured value, and 0.65 to 1.1 for eight in ten. About a quarter of those were measured as diffusivities, which we multiplied by our own heat capacities. For 19 oxide and nitride films the median was 0.8 too, but that range was 0.5 to 1.6, and it predicted the changes between one laboratory's films no better than assuming none. In–Zn and In–Ga–Zn oxides read 0.45 to 0.75, and no oxide of Hf or Zr could be checked. Other temperatures are nearly unchecked, and the cold values can be much lower still, as Si₃N₄'s was at 100 K.", "numerical_tests": "In tests on three to fourteen oxide cells each, other k-points, a higher cutoff or HSE06 moved the value at 300 K by under 2%. Twice the atoms moved Al₂O₃'s by 2%, and SiO₂'s by −1 ± 8%. VASP's force constants, with our own sum, agreed within 3% in two cells.", "at_300_k_w_per_m_k": 0.796, "its_standard_error_over_the_cells": 0.02, "by_cell_at_300_k_w_per_m_k": {"1": 0.754, "2": 0.845, "3": 0.781, "4": 0.82, "5": 0.713, "6": 0.862}, "thermal_diffusivity_at_300_k_mm2_per_s": 0.328, "by_temperature_w_per_m_k": {"100 K": 0.363, "150 K": 0.517, "200 K": 0.638, "250 K": 0.729, "300 K": 0.796, "400 K": 0.881, "500 K": 0.929, "600 K": 0.959}}, "minimum_thermal_conductivity": {"method": "Cahill and Pohl's formula, for comparison, with the speeds of sound from Voigt's averages of VASP's r²SCAN+rVV10 elastic constants. For those a learned potential proposed how the ions follow a strain.", "known_error": "For about 75 oxides and nitrides, the value at 300 K was a median 1.0 times the measured one, and 0.7 to 1.6 for eight in ten. Such cells' Young's moduli average about a fifth under the measured ones, so the speeds are probably a tenth low.", "longitudinal_and_transverse_speeds_km_per_s": [5.44, 2.92], "at_300_k_w_per_m_k": 1.0, "at_high_temperature_w_per_m_k": 1.2}, "thermodynamics": {"method": "Our harmonic sums over the same r²SCAN+rVV10 modes of our DFT code, at constant volume.", "known_error": "They weren't checked against measurements. They leave out anharmonicity, expansion, the glass transition and the configurational entropy.", "heat_capacity_j_per_g_k": {"100 K": 0.132, "150 K": 0.203, "200 K": 0.263, "250 K": 0.308, "300 K": 0.343, "400 K": 0.387, "500 K": 0.413, "600 K": 0.429}, "vibrational_entropy_at_300_k_j_per_k_and_mole_of_atoms": 18.2, "zero_point_energy_mev_per_atom": 73.8}, "vibrations": {"method": "Our sums over the same harmonic r²SCAN+rVV10 modes and Allen–Feldman diffusivities of our DFT code, with the cells pooled. A participation ratio is 1 where all atoms share a mode's energy equally.", "known_error": "They weren't checked against measurements. In four cells of various glasses, VASP's wavenumbers agreed within about 5 cm⁻¹ (root mean square). So small a cell describes the lowest band poorly, and overstates a localised mode's participation ratio.", "columns": ["per cent of the modes", "their mean diffusivity in mm²/s", "per cent of the conductivity at 300 K", "their mean participation ratio at Γ", "per cent of the infrared intensity at Γ, by the Born charges of every cell"], "by_wavenumber_per_cm": {"0 to 50": [1.2, 1.0, 5.2, 0.13, 0.1], "50 to 100": [6.7, 0.485, 13.5, 0.19, 0.7], "100 to 150": [9.0, 0.36, 13.2, 0.22, 1.3], "150 to 200": [8.0, 0.316, 10.0, 0.3, 2.2], "200 to 250": [7.1, 0.301, 8.1, 0.35, 4.4], "250 to 300": [6.7, 0.298, 7.3, 0.34, 5.4], "300 to 350": [6.7, 0.299, 6.9, 0.35, 7.8], "350 to 400": [7.3, 0.308, 7.2, 0.36, 9.2], "400 to 450": [7.0, 0.29, 6.1, 0.34, 12.1], "450 to 500": [7.2, 0.299, 5.9, 0.34, 12.4], "500 to 550": [6.6, 0.283, 4.7, 0.3, 11.1], "550 to 600": [5.5, 0.264, 3.4, 0.29, 8.9], "600 to 650": [5.0, 0.255, 2.7, 0.25, 7.1], "650 to 700": [4.4, 0.258, 2.1, 0.25, 5.0], "700 to 750": [4.0, 0.25, 1.7, 0.21, 4.5], "750 to 800": [3.2, 0.234, 1.1, 0.18, 2.7], "800 to 850": [2.4, 0.194, 0.6, 0.11, 2.8], "850 to 900": [1.5, 0.143, 0.2, 0.06, 1.6], "900 to 950": [0.6, 0.044, 0.0, 0.04, 0.5]}}, "dielectric_response": {"method": "Perturbation theory in r²SCAN+rVV10 by our DFT code, on a shifted 2×2×2 mesh, with the ions' part from the harmonic modes at Γ. One soft mode can dominate that part in a cell, so these are medians over every cell.", "known_error": "These weren't themselves checked against measurements. In 356 oxide cells both constants were a median 2% above those of a method in VASP, whose static constant erred by about 25% against measured oxides. That one was 1.6 to 1.8 times too high for five of nine films with much La or Zr, and only 0.4 to 0.6 of the four highest measured constants, those of Nb₂O₅, SrTa₂O₆, LaLuO₃ and a bismuth borate.", "electronic_dielectric_constant": 4.98, "static_dielectric_constant": 19.4, "mean_born_charges_e": {"Al": 2.76, "Hf": 4.54, "Mg": 2.13, "N": -2.95, "O": -2.43}}, "run_times": ["r²SCAN+rVV10 relaxation, perturbation theory with a field and Allen–Feldman sums in our DFT code, 6 runs (99 to 103 atoms): 646 to 1,042 s each on 16 vCPUs (AMD EPYC)."]}